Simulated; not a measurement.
{"formula": "NbAsSe5", "space_group": "P2_1/m", "property": "Bader charges", "method": {"name": "r²SCAN+rVV10, with Bader's analysis of the density", "program": "our DFT code", "known_error": "In our tests on over 100 crystals, our DFT code's and VASP's mean charges of an element differed by 0.01 e in the median, and by about 0.3 e at most, in perchlorates, where our DFT code's match a calculation with all the electrons."}, "notes": ["Sites are numbered by element in the order of the structure's list, and are given only where an element's atoms differ by 0.05 e or more.", "A Bader charge is not an oxidation state: in a salt it's usually smaller, and in an alloy it also counts how the atoms share the space.", "Our own script averages the atoms' charges, and gives any maximum of the density on a bond between two like atoms of a non-metal or metalloid to those atoms.", "Electrons between the atoms, as in an electride, count as an atom's unless the density has a maximum there."], "structure": {"cell": {"a": 9.292, "b": 3.589, "c": 10.565, "beta": 114.52}, "sites": [["Nb", "2e", 0.0893, 0.25, 0.3616], ["As", "2e", 0.3274, 0.25, 0.9035], ["Se", "2e", 0.1135, 0.25, 0.628], ["Se", "2e", 0.4963, 0.25, 0.1586], ["Se", "2e", 0.6784, 0.25, 0.5108], ["Se", "2e", 0.789, 0.25, 0.7548], ["Se", "2e", 0.8749, 0.25, 0.0875]], "relaxed_in": "r²SCAN+rVV10", "starting_structure": "a calculated one from the Open Quantum Materials Database"}, "values": {"mean_charges_e": {"Nb": 1.65, "As": 0.64, "Se": -0.46}, "charges_of_unlike_sites_e": {"Se1": -0.73, "Se2": -0.42, "Se3": -0.35, "Se4": -0.29, "Se5": -0.51}, "mean_basin_volumes_Å3": {"Nb": 13.1, "As": 16.2, "Se": 26.2}}, "ground_state": {"method": "r²SCAN+rVV10", "program": "our DFT code", "energy_above_hull_meV_per_atom": 28, "magnetic_order": "none"}, "run_times": {"this_property": ["Our DFT code, r²SCAN+rVV10 single point with Bader charges (14 atoms, 280 k-points): 25 s on 16 vCPUs (AMD EPYC)."]}}